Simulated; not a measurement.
{"series": "Loss of NMe2 from In(NMe2)ₙCl₃₋ₙ as a radical, in the gas", "what_changes": "the number of NMe2 ligands, n", "about": "These values are gathered from the members' own records, and the series may have further members that aren't given here. A pair of members is compared in the methods that have both. The methods disagree on it if two put it in opposite orders, each by more than any stated margin, and it's otherwise too close to tell if one is within that margin. Signs are counted likewise. A percentage is null where the mean size is within the margin. Agreement between methods doesn't show that they're right.", "quantities": [{"quantity": "the reaction's enthalpy at 298 K, in kJ/mol", "methods_and_checks": ["Single points, in Gaussian bases, on PBE0-D3(BJ) structures, with shared vibrational and spin–orbit terms. CCSD(T) is in a triple-zeta basis, with MP2's correction to quadruple zeta. A member may never have been made. The check that follows covers only the members that are marked as within it. On 36 measured main-group bond enthalpies (nearly all to H, halogens or alkyls, and none of them to Ga or In), ωB97M-V is off by a mean of 10 kJ/mol (3.1%), and passes the marks that were set beforehand."], "members": [{"member": "InCl2(NMe2)", "ωB97M-V": 231.7, "PBE0-D3(BJ)": 215.0, "r²SCAN-D4": 202.9, "ωB97M(2)": 241.1, "CCSD(T)": 238.9}, {"member": "InCl(NMe2)2", "note": "In PBE0-D3(BJ), InCl(NMe2)2 keeps 1 stray imaginary mode, of up to 52i cm⁻¹, which pushing the atoms that way didn't remove.", "ωB97M-V": 220.4, "PBE0-D3(BJ)": 200.2, "r²SCAN-D4": 183.3, "ωB97M(2)": 233.6, "CCSD(T)": 223.2}, {"member": "In(NMe2)3", "note": "The DFT code warned of In(NMe2)2 in CCSD(T) (large singles), so that method's value is less sure.", "ωB97M-V": 232.4, "PBE0-D3(BJ)": 206.3, "r²SCAN-D4": 180.1, "ωB97M(2)": 237.4, "CCSD(T)": 234.0}], "agreement": {"margin": 4.0, "all methods": {"on_each_member's_sign": {"agree": 3, "disagree": 0}, "on_each_pair's_order": {"agree": 1, "disagree": 0, "too_close_to_tell": 2}}, "PBE0-D3(BJ) against ωB97M-V": {"on_each_member's_sign": {"agree": 3, "disagree": 0}, "on_each_pair's_order": {"agree": 2, "disagree": 0, "too_close_to_tell": 1}, "mean_difference": -21.0, "mean_absolute_difference_as_percent_of_the_mean_size": 9.2, "mean_absolute_difference_in_changes_between_members_as_percent_of_their_mean_size": 78.3}, "r²SCAN-D4 against ωB97M-V": {"on_each_member's_sign": {"agree": 3, "disagree": 0}, "on_each_pair's_order": {"agree": 1, "disagree": 0, "too_close_to_tell": 2}, "mean_difference": -39.4, "mean_absolute_difference_as_percent_of_the_mean_size": 17.3, "mean_absolute_difference_in_changes_between_members_as_percent_of_their_mean_size": 195.8}, "ωB97M(2) against ωB97M-V": {"on_each_member's_sign": {"agree": 3, "disagree": 0}, "on_each_pair's_order": {"agree": 1, "disagree": 0, "too_close_to_tell": 2}, "mean_difference": 9.2, "mean_absolute_difference_as_percent_of_the_mean_size": 4.0, "mean_absolute_difference_in_changes_between_members_as_percent_of_their_mean_size": 68.3}, "CCSD(T) against ωB97M-V": {"on_each_member's_sign": {"agree": 3, "disagree": 0}, "on_each_pair's_order": {"agree": 2, "disagree": 0, "too_close_to_tell": 1}, "mean_difference": 3.87, "mean_absolute_difference_as_percent_of_the_mean_size": 1.7, "mean_absolute_difference_in_changes_between_members_as_percent_of_their_mean_size": 46.7}}}, {"quantity": "the length of the bond that breaks, in Å", "methods_and_checks": ["Relaxed in PBE0-D3(BJ), in the DFT code. On 33 measured gas-phase bond lengths, PBE0-D3(BJ) is off by a mean of 0.009 Å (0.5%), and passes the marks that were set beforehand."], "members": [{"member": "InCl2(NMe2)", "PBE0-D3(BJ)": 1.985}, {"member": "InCl(NMe2)2", "PBE0-D3(BJ)": 1.996}, {"member": "In(NMe2)3", "PBE0-D3(BJ)": 2.021}]}]}